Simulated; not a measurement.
{"series": "Scattering at Cr3Si(100), ending in Cr and Si, with adsorbed oxygen", "what_changes": "its amount", "about": "These values are gathered from the members' own records, and the series may have further members that aren't given here. A pair of members is compared in the methods that have both. The methods disagree on it if two put it in opposite orders, each by more than any stated margin, and it's otherwise too close to tell if one is within that margin. Signs are counted likewise. A percentage is null where the mean size is within the margin. Agreement between methods doesn't show that they're right.", "quantities": [{"quantity": "drift_lost", "methods_and_checks": ["Plane-wave PAW DFT in the DFT code gave the probabilities with which the face reflects each Bloch state at the Fermi level of a half-infinite crystal into each other one. Boltzmann's equation then gave what that costs a current along the face, with the crystal's own band velocities and one mean free path for all states. Nothing is fitted. Structures were relaxed in r²SCAN (with rVV10 under a sheet), in cells about 1 nm wide, but for steps and ordered layers. A learned potential first relaxed any defects and roughness, and annealed or melted any cover that was laid at random, which may have ordered. All methods share those structures. Faces and their endings were chosen by their geometry, and not by their energies. drift_lost is 0 for a face that keeps every electron's velocity along it, and 1 for a diffuse one, and it passes 1 where electrons are turned back. One minus it is the specularity that gives a thick film the same resistivity under Fuchs' boundary condition on this crystal's own Fermi surface. That isn't the one that the free-electron formula would fit, nor the share that keeps its wavevector. The added resistivity times the thickness is for one such face on a film that is much thicker than the mean free path, and doesn't depend on that path. Both are means over the current's directions in the face, unless one is named. A point defect's cross-section is the rise in drift_lost over the flat bare face's, times the area for each defect. The atoms are frozen. Left out are roughness on scales beyond the cell, any conduction by surface states or by a covering layer itself, collisions while an electron lingers at the face, and a thin film's own quantised bands. This method missed its lab check. The main method differed from 14 measured rises in resistivity of thin single-crystal films, of 6 elemental metals, by a factor of 1.8 on average (all too low), with a guessed roughness or cover and the other face diffuse. In the one magnet it was over fourfold too low. It differed from 12 measured effects of covering or roughening a face by a factor of 2.0 on average, and on differences between one metal's covers did hardly better than predicting none. Nearly all of those measurements are from one laboratory. No compound has a firm check. Earlier calculations of scattering at faces missed too. For adsorbates in eight small cells, a cutoff of 570 eV, a thicker slab and a denser self-consistent mesh each moved drift_lost by at most 1.5%, four times the summed k-points by at most 3% (but one bare face's by 7%), and a deeper and finer relaxation by at most 6%. Cells 1.5 times as wide moved it by at most 3% for four rough faces and by +13% for an oxidised one, and raised four lone adsorbates' cross-sections by 0 to 23%. A smearing of 0.2 eV can itself change a face's reflections. Quantum wave packets, in tight-binding models fitted to DFT, were run on wide unrelaxed films 4 to 10 nm thick, with a lifetime of 15 fs. Their rise over the bulk's resistivity was the following multiple of this model's for the same finite film: 1.07 to 1.4 for rough Cu(111) and Cu(100), 1.4 to 1.6 for rough Rh(111), 1.6 to 2.4 for rough Mo(100), 0.8 to 0.9 for flat Cu(111), 1.2 to 1.3 for flat Rh(111), and 1.6 to 1.9 for flat Mo(100). On flat Cu(100) they gave a rise of 2 to 4%, where this model gives under 0.5%."], "members": [{"member": "flat and bare"}, {"member": "one adsorbed O in the cell"}, {"member": "about 8 O atoms on each nm², laid at random and annealed"}, {"member": "about 16 O atoms on each nm², laid at random and annealed"}]}]}